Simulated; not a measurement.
{"material": "amorphous ZnSnO₃", "defect": "interstitial O", "method": "These results are calculated by density functional theory, in the hybrid HSE06 unless a key names another functional. The film is modelled by 6 periodic cells, with no surface, which were chosen from 8 for a low energy and a wide gap. First the learned potential PET-MAD-S 1.6 quenched them from the melt at about 60 K/ps, with springs to keep hot anions from pairing. r²SCAN then aged each by keeping whichever of over 100 local disturbances lowered it, and r²SCAN+rVV10 relaxed it to zero stress. Plain r²SCAN then relaxed its atoms once more. Each site is a random hollow of a cell. The film only relaxes about the defect, and isn't melted or annealed with it. The search can move the defect by a bond or more, and to another place at each charge. Our plane-wave PAW DFT code relaxed each charge at fixed volume and spin, first in r²SCAN (500 eV) from distorted starts and from the neighbouring charges' structures, and then in HSE06 (450 eV) from the best of those, at the k-point (¼, ¼, ¼), with Γ too for the band edges. Spin–orbit coupling and zero-point motion are left out. Charged cells have Kumagai and Oba's correction, and vertical levels that of Gake et al., both in our own code, with the film's dielectric constants from perturbation theory in r²SCAN, at Γ in one to three of its cells.", "known_error": "In our tests, mostly on vacancies, H and main-group guests in oxides and nitrides, a site's thermodynamic level in HSE06 moved by 0.05 eV in VASP at the same structures (root mean square), by 0.2 in a cell four times as large, and by 0.2 with 60% more starts, which moved a mean of six sites by 0.1. Most hardly moved, and a few by 1 eV or more. Those starts moved HSE06's vertical levels by 0.4 eV, and formation energies in both HSE06 and r²SCAN by 0.2, apart from two sites in Si₃N₄. Where we compared them, HSE06's gaps of such cells lay from about 1.5 eV under measured ones (SiO₂ and AlN) to about 1 over (Nb₂O₅), so whether a level near an edge is in a real film's gap isn't settled.", "check_against_measurements": "In HSE06, eleven vertical levels in amorphous oxides were 0.9 eV from measured absorption, photoemission and detrapping energies (root mean square), which misses our bar of 0.6, though an absorption also has the attraction that these leave out. The error in a change was 1.2 eV, against 2.1 for predicting none. HSE06's thermodynamic levels in two silicate glasses failed against redox potentials in melts: under 80% of pairs were in order, and changes were worse than predicting none. A melt compensates each charge and these cells don't, and the errors follow the defect's charge, by about 1 eV for each unit.", "definitions": "A level is the Fermi level at which two relaxed charges are equal in energy, whatever barrier lies between them. A vertical level keeps the atoms of its first charge, and has no attraction between electron and hole. Each method's edges are its own highest filled and lowest empty levels of the same cell with nothing added. They can be tail states, and they and the film's own traps can lie on the miscoordinated atoms that a fast quench leaves. U is the level at which a charge gains an electron less that at which it loses one. It is given only at sites where every carrier is on or beside the defect, so its mean needn't be the difference of the mean levels. A carrier counts as spread if under about half of it lies in a sphere of 15 atoms' volume. So small a cell can't hold a shallow, hydrogen-like state. A state with no unpaired electron is spin-restricted. Each method has its own state of each charge, which is the lowest that it found, except that one with a spread carrier has to be 0.7 eV lower to count, and one with a carrier trapped elsewhere 0.5 eV. Charges that weren't tried can be lower, as the film itself can trap further carriers. A bond is any contact within 0.45 Å of the covalent radii's sum that no third atom bridges at over 80°. Formation energies have the Fermi level at the method's own valence edge, and exchange atoms with O₂ molecules. They leave out what the glass itself gained, where undoing the defect shows a gain.", "charges_tried": ["+1", "0", "−1", "−2"], "sites": 6, "levels": [{"charges": "+1/0", "above_valence_edge_in_hse06_ev": {"mean": 1.08, "standard_deviation": 0.14, "sites": 6}, "below_conduction_edge_in_hse06_ev": {"mean": 1.43, "standard_deviation": 0.11, "sites": 6}, "above_valence_edge_by_site_in_hse06_ev": [0.94, 1.19, 0.88, 1.12, 1.12, 1.22], "above_valence_edge_in_r2scan_ev": {"mean": 0.2, "standard_deviation": 0.16, "sites": 6}}, {"charges": "0/−1", "above_valence_edge_in_hse06_ev": {"mean": 2.39, "standard_deviation": 0.21, "sites": 6}, "below_conduction_edge_in_hse06_ev": {"mean": 0.12, "standard_deviation": 0.18, "sites": 6}, "above_valence_edge_by_site_in_hse06_ev": [2.09, 2.65, 2.38, 2.2, 2.5, 2.51], "above_valence_edge_in_r2scan_ev": {"mean": 1.13, "standard_deviation": 0.21, "sites": 6}, "notes_on_hse06": ["At 2 of the 6 sites it lies above the conduction edge, so charge −1 is at best metastable."]}, {"charges": "−1/−2", "above_valence_edge_in_hse06_ev": {"mean": 1.46, "standard_deviation": 0.16, "sites": 6}, "below_conduction_edge_in_hse06_ev": {"mean": 1.05, "standard_deviation": 0.2, "sites": 6}, "above_valence_edge_by_site_in_hse06_ev": [1.37, 1.4, 1.4, 1.35, 1.78, 1.44], "above_valence_edge_in_r2scan_ev": {"mean": 0.7, "standard_deviation": 0.2, "sites": 6}}, {"charges": "0/−2", "above_valence_edge_in_hse06_ev": {"mean": 1.92, "standard_deviation": 0.15, "sites": 6}, "below_conduction_edge_in_hse06_ev": {"mean": 0.58, "standard_deviation": 0.16, "sites": 6}, "above_valence_edge_by_site_in_hse06_ev": [1.73, 2.02, 1.89, 1.78, 2.14, 1.97], "above_valence_edge_in_r2scan_ev": {"mean": 0.91, "standard_deviation": 0.17, "sites": 6}}], "vertical_levels": [{"from_charge": "+1", "to_charge": "0", "above_valence_edge_in_hse06_ev": {"mean": 3.04, "standard_deviation": 0.36, "sites": 6}, "below_conduction_edge_in_hse06_ev": {"mean": -0.54, "standard_deviation": 0.35, "sites": 6}, "above_valence_edge_by_site_in_hse06_ev": [3.35, 2.95, 2.57, 2.75, 3.14, 3.5], "notes_on_hse06": ["At all 6 sites it lies within the conduction band."]}, {"from_charge": "0", "to_charge": "+1", "above_valence_edge_in_hse06_ev": {"mean": -0.25, "standard_deviation": 0.11, "sites": 3}, "below_conduction_edge_in_hse06_ev": {"mean": 2.69, "standard_deviation": 0.07, "sites": 3}, "above_valence_edge_by_site_in_hse06_ev": [-0.3, null, null, -0.12, -0.32, null], "notes_on_hse06": ["At 3 of the 6 sites it lies within the valence band.", "At 3 of the 6 sites there is no value, as a carrier lay away from the defect, the orbital nearest the gap wasn't the defect's, the changed state wasn't found on it, or a calculation failed. The mean leaves such sites out."]}, {"from_charge": "−1", "to_charge": "−2", "above_valence_edge_in_hse06_ev": {"mean": 3.03, "standard_deviation": 0.29, "sites": 6}, "below_conduction_edge_in_hse06_ev": {"mean": -0.52, "standard_deviation": 0.31, "sites": 6}, "above_valence_edge_by_site_in_hse06_ev": [3.03, 2.87, 2.73, 2.84, 3.53, 3.15], "notes_on_hse06": ["At all 6 sites it lies within the conduction band."]}, {"from_charge": "−2", "to_charge": "−1", "above_valence_edge_in_hse06_ev": {"mean": 0.31, "standard_deviation": 0.11, "sites": 5}, "below_conduction_edge_in_hse06_ev": {"mean": 2.17, "standard_deviation": 0.09, "sites": 5}, "above_valence_edge_by_site_in_hse06_ev": [0.18, 0.33, 0.48, 0.25, 0.29, null], "notes_on_hse06": ["At 1 of the 6 sites there is no value, as a carrier lay away from the defect, the orbital nearest the gap wasn't the defect's, the changed state wasn't found on it, or a calculation failed. The mean leaves such sites out."]}], "u_by_charge_in_hse06_ev": {"0": {"mean": 1.31, "standard_deviation": 0.17, "sites": 6}, "−1": {"mean": -0.93, "standard_deviation": 0.21, "sites": 6}}, "states_in_hse06": [{"charge": "+1", "sites_by_where_its_carriers_lie": {"on or beside the defect": 6}, "sites_where_it_is_the_lowest_of_the_charges_tried_somewhere_in_the_gap": 6, "sites_by_unpaired_electrons": {"1": 6}, "sites_by_element_with_most_spin": {"O": 6}, "sites_with_a_new_bond_between_anions": {"O–O": 6}, "formation_energy_in_hse06_ev": {"mean": 0.06, "standard_deviation": 0.15, "sites": 6}, "formation_energy_in_r2scan_ev": {"mean": 0.76, "standard_deviation": 0.15, "sites": 6}}, {"charge": "0", "sites_by_where_its_carriers_lie": {"on or beside the defect": 6}, "sites_where_it_is_the_lowest_of_the_charges_tried_somewhere_in_the_gap": 6, "sites_by_unpaired_electrons": {"0": 6}, "sites_with_a_new_bond_between_anions": {"O–O": 6}, "formation_energy_in_hse06_ev": {"mean": 1.13, "standard_deviation": 0.11, "sites": 6}, "formation_energy_in_r2scan_ev": {"mean": 0.96, "standard_deviation": 0.12, "sites": 6}}, {"charge": "−1", "sites_by_where_its_carriers_lie": {"on or beside the defect": 6}, "sites_where_it_is_the_lowest_of_the_charges_tried_somewhere_in_the_gap": 0, "sites_by_unpaired_electrons": {"1": 6}, "sites_by_element_with_most_spin": {"O": 6}, "formation_energy_in_hse06_ev": {"mean": 3.52, "standard_deviation": 0.23, "sites": 6}, "formation_energy_in_r2scan_ev": {"mean": 2.09, "standard_deviation": 0.24, "sites": 6}}, {"charge": "−2", "sites_where_it_is_the_lowest_of_the_charges_tried_somewhere_in_the_gap": 6, "sites_by_unpaired_electrons": {"0": 6}, "formation_energy_in_hse06_ev": {"mean": 4.98, "standard_deviation": 0.3, "sites": 6}, "formation_energy_in_r2scan_ev": {"mean": 2.79, "standard_deviation": 0.33, "sites": 6}}], "film": {"cells": 6, "atoms_in_a_cell": {"O": 63, "Sn": 21, "Zn": 21}, "atoms_of_all_its_cells_by_number_of_bonds_in_r2scan": {"O": {"2": 3, "3": 251, "4": 124}, "Sn": {"4": 1, "5": 35, "6": 90}, "Zn": {"3": 5, "4": 87, "5": 31, "6": 3}}, "density_in_r2scan_rvv10_g_per_cm3": 6.31, "static_dielectric_constant_in_r2scan": 15.21, "electronic_dielectric_constant_in_r2scan": 4.31, "gap_in_hse06_ev": 2.5, "gap_in_r2scan_ev": 1.29, "cells_found_to_trap_one_hole_stably_with_nothing_added_in_hse06": "6 of 6", "level_of_that_hole_above_valence_edge_in_hse06_ev": {"mean": 0.72, "standard_deviation": 0.16, "sites": 6}, "cells_found_to_trap_one_electron_stably_with_nothing_added_in_hse06": "0 of 6"}, "run_times": ["a batch of r²SCAN relaxations in our DFT code, 165 runs (105 to 106 atoms): 14 to 1,535 s each on 16 vCPUs (AMD EPYC, Intel Xeon).", "a batch of r²SCAN single points in our DFT code, 6 runs (105 atoms): 11 to 14 s each on 16 vCPUs (AMD EPYC).", "a batch of HSE06 relaxations in our DFT code, 49 runs (2 to 106 atoms): 22 to 996 s each on 16 vCPUs (AMD EPYC, Intel Xeon).", "a batch of HSE06 single points in our DFT code, 12 runs (105 to 106 atoms): 33 to 1,319 s each on 16 vCPUs (AMD EPYC, Intel Xeon)."]}